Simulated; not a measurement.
{"formula": "KV2SbO8", "space_group": "Pnma", "property": "band gap under pressure", "method": {"name": "r²SCAN, from cells of slightly less and more volume with the shape and atoms relaxed, at 0 K", "program": "dft", "known_error": "In our tests of r²SCAN on nine mostly stiff crystals without moments, the gap's dE/d ln V was on average 1.0 eV from the measured one and its dE/dP 7 meV per GPa, though a soft crystal's error per GPa can be many times that."}, "notes": ["The slopes leave out spin–orbit coupling, which can change them.", "The remaining notes are on the crystal's structure and ground state.", "In a chromate or an alkali metal's vanadate, the gap in r²SCAN can be too wide, as four were by 15 to 23% in our tests."], "values": {"gap_slope_with_pressure_meV_per_GPa": null, "gap_slope_with_log_volume_eV": null, "least_direct_gap_slope_with_log_volume_eV": null, "hydrostatic_bulk_modulus_GPa": null}, "structure": {"cell": {"a": 14.799, "b": 5.548, "c": 8.6}, "sites": [["K", "4c", 0.118, 0.25, 0.0554], ["V", "4c", 0.2155, 0.25, 0.4845], ["V", "4c", 0.4753, 0.25, 0.791], ["Sb", "4c", 0.3792, 0.25, 0.1793], ["O", "4c", 0.1329, 0.25, 0.3653], ["O", "4c", 0.3175, 0.25, 0.3816], ["O", "4c", 0.3863, 0.25, 0.6849], ["O", "4c", 0.45, 0.25, 0.9861], ["O", "8d", 0.04, 0.5023, 0.7672], ["O", "8d", 0.2072, 0.5087, 0.6011]], "relaxed_in": "r²SCAN", "starting_structure": "a measured one from the Crystallography Open Database"}, "ground_state": {"method": "r²SCAN", "program": "dft", "energy_above_hull_meV_per_atom": 0, "band_gap_eV": 3.42, "band_gap_with_spin_orbit_eV": 3.42, "magnetic_order": "none"}, "notes_on_the_results": {"notes": ["Under pressure the structure rearranges, with atoms moving by up to 0.13 Å, so the numbers that follow may be far off, and don't count as results. With 2% less and more volume (steps of 0.02 in ln V), and the shape and atoms relaxed, the pressure changes by +0.68 and −0.59 GPa, which is a bulk modulus of 31.7 GPa. Each 1% of volume changes a by 0.57%, b by 0.07% and c by 0.36%. The r²SCAN gap changes by +24 meV when squeezed and by −24 meV when stretched, so dE/d ln V is −1.20 eV and dE/dP is 37.9 meV per GPa. The least direct gap changes by −7 meV when squeezed and by +9 meV when stretched, so its dE/d ln V is 0.38 eV and its dE/dP is −12.0 meV per GPa."]}, "run_times": {"this_property": ["r²SCAN relaxation in a fixed cell, 8 runs (48 atoms, 60 k-points): from 47 s (4 steps) to 97 s (5 steps) on 16 vCPUs (Intel Xeon), summing to 8.8 min.", "r²SCAN single point with band energies, 3 runs (48 atoms, 12 k-points): from 19 s (bands at 26 k-points) to 93 s (bands at 45 k-points) on 16 vCPUs (Intel Xeon), summing to 2.3 min.", "Together these used 3.0 vCPU-hours."]}}